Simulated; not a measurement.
{"reaction": "SiI(OMe)3 → Si(OMe)3 + I", "what": "Loss of I from iodotrimethoxysilane as a radical, in the gas", "ligands": {"OMe": "methoxo"}, "about": "Each species is calculated as one uncharged molecule in vacuum, in its lowest form found, whatever its form in a real solid, liquid or vapour. Molecules are chosen to fill series, and some have never been made.", "series": ["Loss of I from MI(OMe)3 as a radical, in the gas", "Loss of X from Si(OMe)3X as a radical, in the gas", "Loss of I from SiIZ3 as a radical, in the gas"], "method": {"program": "The DFT code, in Gaussian basis sets, with all electrons and scalar relativity (X2C).", "structures": "Shapes, conformers and spins were searched with the learned potential OrbMol-v2. The lowest few of each spin were then relaxed in PBE0-D3(BJ), which also gave the harmonic vibrations. That used x2c-TZVPPall on C and H, and the energies' basis on other atoms.", "energies": "Single points on those structures, each with a search for lower electronic states, in x2c-TZVPPall (quadruple zeta from K on) with added diffuse functions, and with no counterpoise correction. Open shells are unrestricted, and so is a singlet where that lowers it. Each species has the spin that is lowest in ωB97M-V, which is the main method. ωB97M(2) is a double hybrid.", "CCSD(T)": "On restricted Hartree–Fock orbitals, in x2c-TZVPPall, plus MP2's change on going to x2c-QZVPPall with added diffuse functions. Hf to Hg instead have cc-pwCVTZ-PP and cc-pwCVQZ-PP, with core potentials. The valence is correlated, with any shells just under it, and the rest is frozen. It isn't extrapolated to a complete basis.", "thermal_terms": "An ideal gas at 1 bar, of rigid rotors with PBE0-D3(BJ)'s unscaled harmonic vibrations. The entropy of modes under about 100 cm⁻¹ is damped by Grimme's formula. Only one conformer counts, so entropies and free energies of floppy molecules are rough. All the methods share these terms, and the spin–orbit shift.", "charges_and_bond_orders": "Intrinsic charges and spin populations come from the DFT code's own form of intrinsic atomic orbitals, and bond orders are Wiberg–Mayer indices in similar orbitals.", "spin_orbit_coupling": "Its shift is that of self-consistent two-component PBE0, in a triple-zeta basis with spin–orbit core potentials on heavy atoms. A light degenerate radical has its first-order lowering instead, and a free F, Cl or Br atom has its hydride's shift plus that lowering (an atom's from the DFT code's built-in PBE atom)."}, "check_against_measurements": "On 36 measured main-group bond enthalpies (nearly all to H, halogens or alkyls, and none of them to Ga or In), ωB97M-V is off by a mean of 10 kJ/mol (3.1%), and passes the marks that were set beforehand. Its changes between like molecules are 18% off, and 40 of the 40 clear ones have the right sign. The other methods' mean errors are PBE0-D3(BJ) 4.7% on 39, r²SCAN-D4 5.4% on 39, ωB97M(2) 3.3%, CCSD(T) 3.3% on 38. Cases that the two ωB97M functionals were probably fitted to don't count for those.", "check_of_the_search": "Of 139 random reactions that were searched again, with 2.5 times the effort and other random starts, 0 of 263 species and 2 of 32 saddles came out over 4 kJ/mol lower. The largest fall in a barrier was 41 kJ/mol (13%). The reaction enthalpies moved by a mean of 0.1 kJ/mol (0.04%). That leaves out 1 whose repeat hadn't ended.", "products_less_reactants": {"enthalpy_at_298_K_kJ_per_mol": {"ωB97M-V": 346.2, "PBE0-D3(BJ)": 341.1, "r²SCAN-D4": 332.7, "ωB97M(2)": 351.8, "CCSD(T)": 349.6}, "agreement": "The 5 values agree on its sign. They span 19 kJ/mol, or 5% of ωB97M-V's.", "its_parts_kJ_per_mol": {"ωB97M-V electronic energy": 382.2, "spin–orbit shift": -32.2, "PBE0-D3(BJ) zero-point energy": -6.4, "heating to 298 K": 2.6}, "PBE0-D3(BJ)_entropy_at_298_K_J_per_mol_K": 147, "ωB97M-V_Gibbs_energy_at_1_bar_kJ_per_mol": {"298 K": 302, "500 K": 273, "700 K": 244}, "D3(BJ)_dispersion's_part_of_PBE0's_value_kJ_per_mol": 13.5}, "the_broken_bond_in_PBE0-D3(BJ)": {"ligand": "I", "distances_Å": {"Si–I": 2.46}, "bond_order": 0.86, "relaxed_force_constant_N_per_m": 166, "ligand's_intrinsic_charge_e": -0.26, "ligand's_Bader_charge_e": -0.65, "electronic_energy_to_part_the_unrelaxed_fragments_kJ_per_mol": 380, "their_relaxation_afterwards_kJ_per_mol": {"the rest": -3, "the ligand": 0}}, "ceilings_on_the_rate": {"method": "A rough ceiling, as no path was searched: the equilibrium constant, times the rate at which the two products would rejoin if every collision of hard spheres 5 Å across did so, and at most kT/h. A barrier to rejoining, a change of spin or the need to line up makes the real rate lower, perhaps by powers of ten. It's the forward rate alone, in the high-pressure limit, so a small molecule at a reactor's pressure can be far slower, and a surface far faster. The rates aren't checked against measurements, and an error of 10 kJ/mol changes one 8-fold at 300 °C. The methods share their entropies, whose error can be tenfold too, and isn't in the spread.", "200 °C": {"log10_of_the_rate_per_s": {"ωB97M-V": -20.9, "PBE0-D3(BJ)": -20.3, "r²SCAN-D4": -19.4, "ωB97M(2)": -21.5, "CCSD(T)": -21.3}, "spread_across_methods_in_powers_of_ten": 2.1, "in_ωB97M-V": {"set_by": "the products' parting", "ΔH_kJ_per_mol": 346, "log10_of_the_prefactor_of_exp(−ΔH/RT)_per_s": 17.3}}, "300 °C": {"log10_of_the_rate_per_s": {"ωB97M-V": -14.3, "PBE0-D3(BJ)": -13.8, "r²SCAN-D4": -13.1, "ωB97M(2)": -14.8, "CCSD(T)": -14.6}, "spread_across_methods_in_powers_of_ten": 1.7, "in_ωB97M-V": {"set_by": "the products' parting", "ΔH_kJ_per_mol": 346, "log10_of_the_prefactor_of_exp(−ΔH/RT)_per_s": 17.2}}, "400 °C": {"log10_of_the_rate_per_s": {"ωB97M-V": -9.7, "PBE0-D3(BJ)": -9.3, "r²SCAN-D4": -8.6, "ωB97M(2)": -10.1, "CCSD(T)": -9.9}, "spread_across_methods_in_powers_of_ten": 1.5, "in_ωB97M-V": {"set_by": "the products' parting", "ΔH_kJ_per_mol": 346, "log10_of_the_prefactor_of_exp(−ΔH/RT)_per_s": 17.2}}}, "species": [{"species": "SiI(OMe)3", "name": "iodotrimethoxysilane", "formula": "C3H9IO3Si", "spin": "singlet", "starts_relaxed": {"by the learned potential": 32, "by DFT, until clearly higher": 1}, "in_PBE0-D3(BJ)": {"bonds_to_the_centre": [{"ligand": "I", "count": 1, "distances_Å": {"Si–I": 2.46}, "bond_order": 0.86, "relaxed_force_constant_N_per_m": 166, "ligand's_intrinsic_charge_e": -0.26}, {"ligand": "OMe", "count": 3, "distances_Å": {"Si–O": 1.614}, "bond_order": 0.8, "relaxed_force_constant_N_per_m": 511, "ligand's_intrinsic_charge_e": -0.43}], "angles_degrees": {"I–Si–O": [109], "O–Si–O": [110]}, "centre's_charge_e": {"intrinsic": 1.56, "Bader": 3.08}, "dipole_moment_D": 0.4, "highest_filled_level_eV": -7.62, "orbital_gap_eV": 7.38, "zero_point_energy_kJ_per_mol": 342.0, "entropy_at_298_K_J_per_mol_K": 461, "strongest_harmonic_infrared_bands_[cm⁻¹,km/mol]": [[420, 137], [710, 202], [1156, 606], [1219, 329], [3035, 141]], "atoms_Å": "Si 0.000 0.000 0.000; I -1.293 1.368 1.584; C 0.096 1.901 -1.908; O -0.205 0.585 -1.490; H 1.168 2.097 -1.834; H -0.444 2.636 -1.305; H -0.213 2.000 -2.947; C -1.853 -1.950 -0.167; O -0.526 -1.524 0.070; H -1.897 -3.021 0.024; H -2.143 -1.759 -1.202; H -2.553 -1.440 0.501; C 2.106 -0.317 1.651; O 1.561 0.062 0.404; H 3.173 -0.096 1.628; H 1.966 -1.386 1.827; H 1.644 0.244 2.467"}}, {"species": "Si(OMe)3", "name": "trimethoxosilicon", "formula": "C3H9O3Si", "spin": "doublet", "⟨S²⟩_in_ωB97M-V": 0.751, "starts_relaxed": {"by the learned potential": 32, "by DFT, until clearly higher": 2}, "in_PBE0-D3(BJ)": {"bonds_to_the_centre": [{"ligand": "OMe", "count": 3, "distances_Å": {"Si–O": 1.635}, "bond_order": 0.82, "relaxed_force_constant_N_per_m": 456, "ligand's_intrinsic_charge_e": -0.45}], "angles_degrees": {"O–Si–O": [108]}, "centre's_charge_e": {"intrinsic": 1.34, "Bader": 2.45}, "centre's_intrinsic_spin_population": 0.73, "dipole_moment_D": 0.55, "highest_filled_level_eV": -5.62, "orbital_gap_eV": 3.81, "zero_point_energy_kJ_per_mol": 335.6, "entropy_at_298_K_J_per_mol_K": 427, "strongest_harmonic_infrared_bands_[cm⁻¹,km/mol]": [[823, 181], [1141, 726], [1209, 246], [3029, 204], [3098, 80]], "atoms_Å": "Si 0.000 0.000 0.000; C 1.445 -1.307 1.879; O 1.193 -0.985 0.527; H 1.682 -0.411 2.458; H 2.299 -1.983 1.908; H 0.588 -1.808 2.337; C 0.248 -0.805 -2.572; O 0.193 0.224 -1.608; H 0.373 -0.341 -3.551; H 1.093 -1.473 -2.386; H -0.674 -1.394 -2.581; C -0.594 2.602 0.453; O 0.165 1.447 0.743; H -0.453 2.915 -0.584; H -1.661 2.433 0.629; H -0.255 3.400 1.113"}}, {"species": "I", "name": "iodine atom", "formula": "I", "smiles": "[I]", "spin": "doublet", "⟨S²⟩_in_ωB97M-V": 0.753}], "run_times": ["search over shapes, conformers and spins, with the learned potential OrbMol-v2, 2 runs (16 to 17 atoms): 38 to 63 s each on 4 vCPUs (AMD EPYC).", "PBE0-D3(BJ) relaxations and vibrations, in the DFT code, 2 runs (16 to 17 atoms): 60 to 153 s each on 8 vCPUs (AMD EPYC).", "single points in four functionals, with PBE0's charges and bond orders, in the DFT code, 2 runs (16 to 17 atoms): 38 to 159 s each on 8 vCPUs (AMD EPYC).", "PBE0-D3(BJ) relaxations and vibrations, in the DFT code (1 atoms): 6 s on 4 vCPUs (AMD EPYC).", "single points in four functionals, with PBE0's charges and bond orders, in the DFT code (1 atoms): 7 s on 4 vCPUs (AMD EPYC).", "PBE0 single points without and with spin–orbit coupling, in the DFT code (17 atoms): 13 s on 8 vCPUs (AMD EPYC).", "CCSD(T) in a triple-zeta basis, and MP2 in a quadruple-zeta one, in the DFT code, 2 runs (16 to 17 atoms): 405 to 532 s each on 16 vCPUs (AMD EPYC).", "PBE0 single points without and with spin–orbit coupling, in the DFT code, 2 runs (1 to 16 atoms): 4 to 81 s each on 4 vCPUs (AMD EPYC).", "CCSD(T) in a triple-zeta basis, and MP2 in a quadruple-zeta one, in the DFT code (1 atoms): 5 s on 4 vCPUs (AMD EPYC).", "PBE0-D3(BJ) single points of the two unrelaxed fragments, in the DFT code (16 atoms): 8 s on 4 vCPUs (AMD EPYC)."]}